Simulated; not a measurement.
{"formula": "Tb3Ru2Ge3", "space_group": "Cmcm", "property": "surface energy and work function", "of": {"face": "(1 0 0)", "termination": "Tb3Ru2Ge3, with Tb3Ru2Ge3 at 2.12 Å beneath it as cut"}, "method": {"name": "r²SCAN on a slab", "program": "our DFT code", "known_error": "In our r²SCAN tests, work functions were 0.2 eV too low on average and up to 0.7 (37 faces of 16 crystals), and five elements' mean surface energies within 21% of measurement; compounds' are untested."}, "notes": ["The surface stress is rough: in our test on one face of a metal, it went from 0.8 to 1.9 N/m with the mesh and the thickness.", "The cut breaks 18.4 Tb–Ge (2.95 to 3.18 Å), 10.5 Tb–Ru (3.12 to 3.25 Å), 5.3 Ru–Ge (2.44 Å), 5.3 Tb–Tb (3.77 Å) and 2.6 Ru–Ru (3.21 Å) bonds per nm², for the two new faces together.", "The slab is bare and stoichiometric. A learned potential (PET-OMat) chose its cut and starting positions, from which r²SCAN relaxed it. A reconstruction may have been missed, and no other thickness was tried.", "The remaining notes are on the crystal's structure and ground state.", "Tb is calculated as trivalent, with its 4f electrons held in the core, so their moment and levels are left out. Its PAW file is pslibrary's, regenerated with an added f projector that was set by agreement with VASP."], "caution": "Some of these results are doubtful; see the notes after them.", "values": {"surface_energy_J_per_m2": 1.7, "work_function_eV": 4.09, "tensile_surface_stress_averaged_over_directions_N_per_m": 2.3, "outer_atoms_move_out_from_slab_middle_A": {"Ge": {"least": 0.16, "greatest": 0.55}, "Tb": {"least": -0.24, "greatest": -0.04}, "Ru": -0.13}}, "structure": {"cell": {"a": 4.248, "b": 10.872, "c": 13.965}, "sites": [["Tb", "4c", 0, 0.1457, 0.25], ["Tb", "8f", 0, 0.4206, 0.1126], ["Ru", "8f", 0, 0.286, 0.5817], ["Ge", "4c", 0, 0.8339, 0.25], ["Ge", "8f", 0, 0.118, 0.0405]], "relaxed_in": "r²SCAN", "starting_structure": "a calculated one from the Materials Project", "slab": {"atoms": 80, "thickness_A": 10.6, "surface_cell": {"a": 10.87, "b": 13.97, "gamma": 90.0}}}, "ground_state": {"method": "r²SCAN", "program": "our DFT code", "energy_above_hull_meV_per_atom": 18, "magnetic_order_without_4f_moments": "none"}, "notes_on_the_results": {"notes": ["Relaxing moves Ge atoms by up to 1.6 Å, so the values are of a face that has rearranged, and may no longer end as it was cut."]}, "run_times": {"this_property": ["The learned potential PET-OMat, first guess at the structure, which DFT may not use (16 atoms): 11 s on 4 vCPUs (AMD EPYC).", "The learned potential PET-OMat, screening and relaxations of candidate slabs, 4 runs: from 37 s (at most 112 atoms, 1 face) to 3.3 min (at most 112 atoms, 13 faces) on 16 vCPUs, summing to 5.6 min.", "Our DFT code, r²SCAN relaxation in a fixed cell, 3 runs (cell with vacuum): from 41 s (32 atoms, 27 k-points, 5 steps) to 2.9 min (80 atoms, 12 k-points, 7 steps) on 16 vCPUs (Intel Xeon), summing to 4.3 min.", "Our DFT code, r²SCAN single point, 6 runs: from 35 s (16 atoms, 169 k-points, cell with vacuum) to 2.4 min (80 atoms, 20 k-points, cell with vacuum) on 16 vCPUs (Intel Xeon), summing to 7.5 min.", "Together these used 4.7 vCPU-hours.", "These runs were for 3 cuts of its faces together."]}}